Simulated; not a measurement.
{"formula": "Ba2In3Bi2", "space_group": "C2/m", "property": "Bader charges", "method": {"name": "r²SCAN+rVV10, with Bader's analysis of the density", "program": "our DFT code", "known_error": "In our tests on over 100 crystals, our DFT code's and VASP's mean charges of an element differed by 0.01 e in the median, and by about 0.3 e at most, in perchlorates, where our DFT code's match a calculation with all the electrons."}, "notes": ["A Bader charge is not an oxidation state: in a salt it's usually smaller, and in an alloy it also counts how the atoms share the space.", "Our own script averages the atoms' charges, and gives any maximum of the density on a bond between two like atoms of a non-metal or metalloid to those atoms.", "Electrons between the atoms, as in an electride, count as an atom's unless the density has a maximum there.", "The values leave out spin–orbit coupling."], "caution": "The crystal's structure or ground state is in some doubt; see the notes after the results.", "values": {"mean_charges_e": {"Ba": 1.25, "In": -0.23, "Bi": -0.9}, "mean_basin_volumes_Å3": {"Ba": 30.3, "In": 31.5, "Bi": 45.0}}, "structure": {"cell": {"a": 13.053, "b": 5.013, "c": 7.508, "beta": 94.17}, "sites": [["Ba", "4i", 0.3567, 0, 0.278], ["In", "2a", 0, 0, 0], ["In", "4i", 0.0726, 0, 0.3692], ["Bi", "4i", 0.347, 0, 0.79]], "relaxed_in": "r²SCAN+rVV10", "starting_structure": "a calculated one from the Alexandria database"}, "ground_state": {"method": "r²SCAN+rVV10", "program": "our DFT code", "energy_above_hull_meV_per_atom": 78, "magnetic_order": "none"}, "notes_on_the_results": {"notes": ["The remaining notes are on the crystal's structure and ground state.", "The crystal's relaxation moved far from the starting structure."]}, "run_times": {"this_property": ["Our DFT code, r²SCAN+rVV10 single point with Bader charges (7 atoms, 384 k-points): 14 s on 16 vCPUs (AMD EPYC)."]}}